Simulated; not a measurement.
{"material": "amorphous Al₀.₇Zn₀.₃O₁.₃₅ on 4H-SiC", "family": "amorphous insulators on GaN and silicon carbide", "design": {"channel": "4H-SiC", "host": "Al", "guest": "Zn", "share": 0.3, "nitrogen": 0}, "what": "one periodic stack of amorphous Al₀.₇Zn₀.₃O₁.₃₅ and 4H-SiC(0001), with two interfaces", "formula": "Al36Zn15C120H24O81Si120", "method": "Quenched from the melt with the learned potential PET-MAD, and partly relaxed in r²SCAN with the channel's inner planes held. The barriers use this stack's line-up, HSE06 edges for the channel, and dielectric-dependent PBE0 edges for the vibrating glass. The channel is two mirrored halves, whose backs are capped with hydrogen and face each other across a gap.", "check_against_measurements": {"summary": "Barriers for holes were compared with 18 photoemission values from three groups, mostly of simple oxides on GaN. A change of insulator within one group's values was 0.63 eV off, against 1.03 eV for predicting no change, but among the metal oxides alone it was hardly better than predicting no change. Barriers for electrons failed the same check (1.6 eV off, no better than no change), and oxynitrides, the interface's own dipole and the other properties are unchecked.", "properties": {"barrier for holes": {"bar": "missed, with an error in a change of 0.63 eV, where 0.5 was allowed and predicting no change gives 1.03", "least_change_taken_as_resolved": "0.65 eV"}}, "failed": {"barrier for electrons": "an error in a change of 1.63 eV, against a bar of 0.50 and 1.60 for predicting no change"}}, "known_limit": "Against 12 measured cases on GaN and SiC, ten of this method's conduction edges were within about 0.8 eV, as often high as low. MgO's was about 3 eV too low, and that of an oxide of Al and Ti 1.5 eV too high. So a change in the barrier for electrons between insulators was no better than predicting none.", "caveats": ["By our own rule, a cell is partly crystallised if its cations' strongest Bragg peak is over half a perfect crystal's. Glassy ones have 0.15 to 0.4 of it, and some lie between.", "The hybrid's gaps of these glasses can miss those of real films by about 2 eV either way. Silica's is 9.9 eV against a measured 8.9 (Afanas'ev and Stesmans, 2000), and MgO's barriers on GaN are 2.3 eV for holes and 0.1 for electrons, against a measured 1.2 and 2.8 (Supardan and colleagues, 2019)."], "against_photoemission": "This very pair wasn't compared. In the check's Al₂O₃ on 4H-SiC, the insulator's conduction edge over the channel's valence edge is 0.82 eV below one group's measured value, and the barrier for holes is 0.71 eV above one group's measured value. This design may miss by another amount.", "quench_ps": 13.8, "partly_crystallised": false, "strongest_bragg_peak_of_the_cations": 0.207, "barriers_ev": {"electrons": 0.838, "holes": 2.075}, "r2scan_gap_at_one_k_point_ev": 2.152, "largest_force_left_ev_angstrom": 0.109, "structure_from_learned_potential": {"lattice_angstrom": [[9.228, 5.328, 0.0], [-9.228, 5.328, 0.0], [0.0, 0.0, 47.224]], "sites_fractional": [["Si", 0.0003, 0.5028, 0.5798], ["Si", 0.1712, 0.8379, 0.5817], ["Si", 0.0107, 0.007, 0.5824], ["Si", 0.167, 0.3388, 0.5794], ["Si", 0.3372, 0.6755, 0.5805], ["Si", 0.3362, 0.1784, 0.5793], ["Si", 0.5056, 0.5067, 0.5798], ["Si", 0.6703, 0.8402, 0.581], ["Si", 0.5082, 0.0055, 0.5803], ["Si", 0.6659, 0.3326, 0.5797], ["Si", 0.831, 0.6684, 0.5816], ["Si", 0.8357, 0.1701, 0.5799], ["C", 0.168, 0.6703, 0.5674], ["C", 0.3374, 0.0067, 0.5686], ["C", 0.169, 0.1733, 0.5665], ["C", 0.3366, 0.5054, 0.5678], ["C", 0.503, 0.8376, 0.5665], ["C", 0.5037, 0.34, 0.5662], ["C", 0.6698, 0.6727, 0.5674], ["C", 0.8403, 0.005, 0.5681], ["C", 0.671, 0.1698, 0.5663], ["C", 0.8334, 0.503, 0.5678], ["C", 0.0015, 0.8346, 0.5688], ["C", 0.0003, 0.3368, 0.5667], ["Si", 0.1668, 0.6675, 0.5272], ["Si", 0.3338, 0.0008, 0.5276], ["Si", 0.1665, 0.1675, 0.5268], ["Si", 0.334, 0.5009, 0.5271], ["Si", 0.5004, 0.8339, 0.5269], ["Si", 0.5004, 0.3344, 0.5266], ["Si", 0.6674, 0.6679, 0.5271], ["Si", 0.8348, 0.0008, 0.5275], ["Si", 0.6674, 0.1669, 0.5267], ["Si", 0.8334, 0.5008, 0.5272], ["Si", 0.9999, 0.8332, 0.5278], ["Si", 0.9996, 0.3335, 0.5267], ["C", 0.1667, 0.5, 0.5138], ["C", 0.3333, 0.8333, 0.5138], ["C", 0.1667, 1.0, 0.5138], ["C", 0.3333, 0.3333, 0.5138], ["C", 0.5, 0.6667, 0.5138], ["C", 0.5, 0.1667, 0.5138], ["C", 0.6667, 0.5, 0.5138], ["C", 0.8333, 0.8333, 0.5138], ["C", 0.6667, 1.0, 0.5138], ["C", 0.8333, 0.3333, 0.5138], ["C", 0.0, 0.6667, 0.5138], ["C", 0.0, 0.1667, 0.5138], ["Si", 0.1667, 0.5, 0.4737], ["Si", 0.3333, 0.8333, 0.4737], ["Si", 0.1667, 1.0, 0.4737], ["Si", 0.3333, 0.3333, 0.4737], ["Si", 0.5, 0.6667, 0.4737], ["Si", 0.5, 0.1667, 0.4737], ["Si", 0.6667, 0.5, 0.4737], ["Si", 0.8333, 0.8333, 0.4737], ["Si", 0.6667, 1.0, 0.4737], ["Si", 0.8333, 0.3333, 0.4737], ["Si", 0.0, 0.6667, 0.4737], ["Si", 0.0, 0.1667, 0.4737], ["C", 0.1667, 0.6667, 0.4603], ["C", 0.3333, 0.0, 0.4603], ["C", 0.1667, 0.1667, 0.4603], ["C", 0.3333, 0.5, 0.4603], ["C", 0.5, 0.8333, 0.4603], ["C", 0.5, 0.3333, 0.4603], ["C", 0.6667, 0.6667, 0.4603], ["C", 0.8333, 0.0, 0.4603], ["C", 0.6667, 0.1667, 0.4603], ["C", 0.8333, 0.5, 0.4603], ["C", 0.0, 0.8333, 0.4603], ["C", 0.0, 0.3333, 0.4603], ["Si", 0.1667, 0.6667, 0.4203], ["Si", 0.3333, 0.0, 0.4203], ["Si", 0.1667, 0.1667, 0.4203], ["Si", 0.3333, 0.5, 0.4203], ["Si", 0.5, 0.8333, 0.4203], ["Si", 0.5, 0.3333, 0.4203], ["Si", 0.6667, 0.6667, 0.4203], ["Si", 0.8333, 0.0, 0.4203], ["Si", 0.6667, 0.1667, 0.4203], ["Si", 0.8333, 0.5, 0.4203], ["Si", 0.0, 0.8333, 0.4203], ["Si", 0.0, 0.3333, 0.4203], ["C", 1.0, 0.5, 0.4071], ["C", 0.1667, 0.8333, 0.4071], ["C", 0.0, 0.0, 0.4071], ["C", 0.1667, 0.3333, 0.4071], ["C", 0.3333, 0.6667, 0.4071], ["C", 0.3333, 0.1667, 0.4071], ["C", 0.5, 0.5, 0.4071], ["C", 0.6667, 0.8333, 0.4071], ["C", 0.5, 1.0, 0.4071], ["C", 0.6667, 0.3333, 0.4071], ["C", 0.8333, 0.6667, 0.4071], ["C", 0.8333, 0.1667, 0.4071], ["Si", 1.0, 0.5, 0.367], ["Si", 0.1667, 0.8333, 0.367], ["Si", 0.0, 0.0, 0.367], ["Si", 0.1667, 0.3333, 0.367], ["Si", 0.3333, 0.6667, 0.367], ["Si", 0.3333, 0.1667, 0.367], ["Si", 0.5, 0.5, 0.367], ["Si", 0.6667, 0.8333, 0.367], ["Si", 0.5, 1.0, 0.367], ["Si", 0.6667, 0.3333, 0.367], ["Si", 0.8333, 0.6667, 0.367], ["Si", 0.8333, 0.1667, 0.367], ["C", 0.1667, 0.6667, 0.3537], ["C", 0.3333, 0.0, 0.3537], ["C", 0.1667, 0.1667, 0.3537], ["C", 0.3333, 0.5, 0.3537], ["C", 0.5, 0.8333, 0.3537], ["C", 0.5, 0.3333, 0.3537], ["C", 0.6667, 0.6667, 0.3537], ["C", 0.8333, 0.0, 0.3537], ["C", 0.6667, 0.1667, 0.3537], ["C", 0.8333, 0.5, 0.3537], ["C", 0.0, 0.8333, 0.3537], ["C", 0.0, 0.3333, 0.3537], ["H", 0.1667, 0.6667, 0.331], ["H", 0.3333, 0.0, 0.331], ["H", 0.1667, 0.1667, 0.331], ["H", 0.3333, 0.5, 0.331], ["H", 0.5, 0.8333, 0.331], ["H", 0.5, 0.3333, 0.331], ["H", 0.6667, 0.6667, 0.331], ["H", 0.8333, 0.0, 0.331], ["H", 0.6667, 0.1667, 0.331], ["H", 0.8333, 0.5, 0.331], ["H", 0.0, 0.8333, 0.331], ["H", 0.0, 0.3333, 0.331], ["Si", 0.9926, 0.4952, 0.9983], ["Si", 0.1649, 0.8335, 0.0012], ["Si", 0.9999, 0.0001, 0.9992], ["Si", 0.1662, 0.3337, 0.0075], ["Si", 0.3297, 0.6686, 0.0002], ["Si", 0.3376, 0.1677, 0.9999], ["Si", 0.4999, 0.5026, 0.9994], ["Si", 0.6655, 0.8394, 0.9989], ["Si", 0.4967, 0.9967, 1.0], ["Si", 0.6671, 0.3436, 0.9984], ["Si", 0.8356, 0.6702, 0.9994], ["Si", 0.8321, 0.164, 0.9987], ["C", 0.1604, 0.6637, 0.0129], ["C", 0.333, 0.0001, 0.0139], ["C", 0.169, 0.1675, 0.0131], ["C", 0.3325, 0.5023, 0.0132], ["C", 0.497, 0.8326, 0.0141], ["C", 0.4993, 0.3354, 0.013], ["C", 0.6665, 0.6699, 0.0122], ["C", 0.8356, 0.0022, 0.0131], ["C", 0.6653, 0.1695, 0.0111], ["C", 0.8326, 0.5018, 0.0134], ["C", 0.0005, 0.8358, 0.0136], ["C", 0.9977, 0.3315, 0.013], ["Si", 0.165, 0.6663, 0.0531], ["Si", 0.3338, 0.9999, 0.0536], ["Si", 0.167, 0.166, 0.054], ["Si", 0.3342, 0.5014, 0.054], ["Si", 0.4996, 0.8336, 0.0534], ["Si", 0.5007, 0.3337, 0.0531], ["Si", 0.667, 0.6675, 0.0526], ["Si", 0.8334, 1.0, 0.0529], ["Si", 0.6661, 0.1671, 0.0524], ["Si", 0.8331, 0.5005, 0.0531], ["Si", 0.9995, 0.8333, 0.0533], ["Si", 0.9987, 0.3328, 0.0539], ["C", 0.1667, 0.5, 0.0665], ["C", 0.3333, 0.8333, 0.0665], ["C", 0.1667, 1.0, 0.0665], ["C", 0.3333, 0.3333, 0.0665], ["C", 0.5, 0.6667, 0.0665], ["C", 0.5, 0.1667, 0.0665], ["C", 0.6667, 0.5, 0.0665], ["C", 0.8333, 0.8333, 0.0665], ["C", 0.6667, 1.0, 0.0665], ["C", 0.8333, 0.3333, 0.0665], ["C", 0.0, 0.6667, 0.0665], ["C", 0.0, 0.1667, 0.0665], ["Si", 0.1667, 0.5, 0.1066], ["Si", 0.3333, 0.8333, 0.1066], ["Si", 0.1667, 1.0, 0.1066], ["Si", 0.3333, 0.3333, 0.1066], ["Si", 0.5, 0.6667, 0.1066], ["Si", 0.5, 0.1667, 0.1066], ["Si", 0.6667, 0.5, 0.1066], ["Si", 0.8333, 0.8333, 0.1066], ["Si", 0.6667, 1.0, 0.1066], ["Si", 0.8333, 0.3333, 0.1066], ["Si", 0.0, 0.6667, 0.1066], ["Si", 0.0, 0.1667, 0.1066], ["C", 0.1667, 0.6667, 0.12], ["C", 0.3333, 0.0, 0.12], ["C", 0.1667, 0.1667, 0.12], ["C", 0.3333, 0.5, 0.12], ["C", 0.5, 0.8333, 0.12], ["C", 0.5, 0.3333, 0.12], ["C", 0.6667, 0.6667, 0.12], ["C", 0.8333, 0.0, 0.12], ["C", 0.6667, 0.1667, 0.12], ["C", 0.8333, 0.5, 0.12], ["C", 0.0, 0.8333, 0.12], ["C", 0.0, 0.3333, 0.12], ["Si", 0.1667, 0.6667, 0.16], ["Si", 0.3333, 0.0, 0.16], ["Si", 0.1667, 0.1667, 0.16], ["Si", 0.3333, 0.5, 0.16], ["Si", 0.5, 0.8333, 0.16], ["Si", 0.5, 0.3333, 0.16], ["Si", 0.6667, 0.6667, 0.16], ["Si", 0.8333, 0.0, 0.16], ["Si", 0.6667, 0.1667, 0.16], ["Si", 0.8333, 0.5, 0.16], ["Si", 0.0, 0.8333, 0.16], ["Si", 0.0, 0.3333, 0.16], ["C", 1.0, 0.5, 0.1732], ["C", 0.1667, 0.8333, 0.1732], ["C", 0.0, 0.0, 0.1732], ["C", 0.1667, 0.3333, 0.1732], ["C", 0.3333, 0.6667, 0.1732], ["C", 0.3333, 0.1667, 0.1732], ["C", 0.5, 0.5, 0.1732], ["C", 0.6667, 0.8333, 0.1732], ["C", 0.5, 1.0, 0.1732], ["C", 0.6667, 0.3333, 0.1732], ["C", 0.8333, 0.6667, 0.1732], ["C", 0.8333, 0.1667, 0.1732], ["Si", 1.0, 0.5, 0.2133], ["Si", 0.1667, 0.8333, 0.2133], ["Si", 0.0, 0.0, 0.2133], ["Si", 0.1667, 0.3333, 0.2133], ["Si", 0.3333, 0.6667, 0.2133], ["Si", 0.3333, 0.1667, 0.2133], ["Si", 0.5, 0.5, 0.2133], ["Si", 0.6667, 0.8333, 0.2133], ["Si", 0.5, 1.0, 0.2133], ["Si", 0.6667, 0.3333, 0.2133], ["Si", 0.8333, 0.6667, 0.2133], ["Si", 0.8333, 0.1667, 0.2133], ["C", 0.1667, 0.6667, 0.2266], ["C", 0.3333, 0.0, 0.2266], ["C", 0.1667, 0.1667, 0.2266], ["C", 0.3333, 0.5, 0.2266], ["C", 0.5, 0.8333, 0.2266], ["C", 0.5, 0.3333, 0.2266], ["C", 0.6667, 0.6667, 0.2266], ["C", 0.8333, 0.0, 0.2266], ["C", 0.6667, 0.1667, 0.2266], ["C", 0.8333, 0.5, 0.2266], ["C", 0.0, 0.8333, 0.2266], ["C", 0.0, 0.3333, 0.2266], ["H", 0.1667, 0.6667, 0.2493], ["H", 0.3333, 0.0, 0.2493], ["H", 0.1667, 0.1667, 0.2493], ["H", 0.3333, 0.5, 0.2493], ["H", 0.5, 0.8333, 0.2493], ["H", 0.5, 0.3333, 0.2493], ["H", 0.6667, 0.6667, 0.2493], ["H", 0.8333, 0.0, 0.2493], ["H", 0.6667, 0.1667, 0.2493], ["H", 0.8333, 0.5, 0.2493], ["H", 0.0, 0.8333, 0.2493], ["H", 0.0, 0.3333, 0.2493], ["O", 0.5572, 0.9439, 0.6639], ["Al", 0.6722, 0.5985, 0.8793], ["Zn", 0.0205, 0.6761, 0.742], ["O", 0.7096, 0.7391, 0.7682], ["O", 0.8515, 0.8772, 0.8198], ["Zn", 0.1848, 0.4782, 0.9058], ["O", 0.3354, 0.4971, 0.6699], ["Al", 0.7723, 0.5366, 0.9409], ["O", 0.5106, 0.439, 0.8644], ["O", 0.9718, 0.883, 0.8761], ["O", 0.4947, 0.0688, 0.7844], ["O", 0.6697, 0.1801, 0.9293], ["O", 0.4114, 0.7467, 0.8678], ["O", 0.5133, 0.516, 0.6153], ["O", 0.6711, 0.7518, 0.8645], ["O", 0.4554, 0.6977, 0.7144], ["Zn", 0.4585, 0.0322, 0.6852], ["Al", 0.8562, 0.9109, 0.8555], ["O", 0.8484, 0.4662, 0.9174], ["Al", 0.6598, 0.5862, 0.6412], ["O", 0.8296, 0.1637, 0.9641], ["Al", 0.5001, 0.2572, 0.6364], ["Al", 0.8317, 0.9054, 0.7856], ["O", 0.8403, 0.1776, 0.6162], ["Zn", 0.5116, 0.2192, 0.9342], ["O", 0.6327, 0.9136, 0.9134], ["O", 0.5322, 0.0083, 0.6145], ["Al", 0.4576, 0.1148, 0.7433], ["O", 0.178, 0.8332, 0.6168], ["Al", 0.1062, 0.8208, 0.6863], ["O", 0.2062, 0.3604, 0.7187], ["O", 0.2792, 0.1432, 0.8639], ["O", 0.3386, 0.6828, 0.6153], ["O", 0.2085, 0.9907, 0.9152], ["Al", 0.3357, 0.3086, 0.8803], ["Al", 0.8628, 0.0699, 0.741], ["O", 0.8978, 0.257, 0.7396], ["O", 0.6279, 0.2837, 0.7567], ["Al", 0.6217, 0.3909, 0.8439], ["O", 0.918, 0.5094, 0.7627], ["O", 0.1511, 0.1993, 0.6626], ["O", 0.9776, 0.6546, 0.672], ["Al", 0.5793, 0.7573, 0.7463], ["O", 0.2949, 0.1404, 0.744], ["O", 0.4103, 0.317, 0.9155], ["O", 0.4827, 0.9771, 0.9645], ["Al", 0.8012, 0.3552, 0.7417], ["O", 0.9922, 0.4898, 0.6153], ["O", 0.5937, 0.9374, 0.8261], ["Al", 0.1756, 0.3489, 0.6824], ["O", 0.4066, 0.9387, 0.7288], ["O", 0.8498, 0.6739, 0.9655], ["O", 0.4856, 0.4992, 0.9658], ["O", 0.8154, 0.6537, 0.6174], ["Al", 0.908, 0.483, 0.8815], ["O", 0.6753, 0.8531, 0.6151], ["Al", 0.4797, 0.4925, 0.9298], ["O", 0.3983, 0.5789, 0.913], ["O", 0.9806, 0.0138, 0.7628], ["Al", 0.1549, 0.9733, 0.8802], ["O", 0.1824, 0.8493, 0.9656], ["Al", 0.6922, 0.0013, 0.6355], ["Zn", 0.3959, 0.0627, 0.8474], ["Al", 0.1715, 0.0046, 0.9491], ["O", 0.4628, 0.6235, 0.8171], ["O", 0.3191, 0.6741, 0.9662], ["O", 0.6466, 0.3151, 0.6136], ["Al", 0.1046, 0.0254, 0.7364], ["Zn", 0.672, 0.8792, 0.6861], ["O", 0.9672, 0.461, 0.9651], ["Al", 0.2559, 0.7547, 0.8789], ["O", 0.0495, 0.0224, 0.6157], ["O", 0.7958, 0.2762, 0.805], ["O", 0.7096, 0.9126, 0.7255], ["O", 0.5813, 0.2095, 0.8398], ["Al", 0.3611, 0.5999, 0.7864], ["O", 0.0779, 0.9428, 0.6669], ["Al", 0.5716, 0.9554, 0.7891], ["Zn", 0.3651, 0.8541, 0.6389], ["Zn", 0.9833, 0.4974, 0.6895], ["O", 0.6651, 0.8724, 0.9661], ["O", 0.8294, 0.0179, 0.6614], ["O", 0.6002, 0.4116, 0.6598], ["Zn", 0.0006, 0.6708, 0.6327], ["O", 0.7488, 0.0116, 0.7756], ["Zn", 0.3648, 0.3534, 0.7389], ["Al", 0.9962, 0.3377, 0.6312], ["O", 0.6662, 0.3757, 0.9639], ["Al", 0.4799, 0.7657, 0.9034], ["O", 0.0799, 0.8531, 0.7231], ["O", 0.1559, 0.3542, 0.6144], ["Al", 0.9838, 0.2463, 0.8801], ["O", 0.6644, 0.5775, 0.9169], ["O", 0.529, 0.4677, 0.712], ["O", 0.9906, 0.3104, 0.9157], ["Al", 0.6176, 0.3807, 0.6973], ["O", 0.8741, 0.0825, 0.8621], ["O", 0.998, 0.0694, 0.7124], ["Al", 0.327, 0.766, 0.7133], ["O", 0.4364, 0.5255, 0.763], ["O", 0.0308, 0.3717, 0.6677], ["O", 0.7782, 0.5235, 0.864], ["Al", 0.6258, 0.2565, 0.7948], ["Al", 0.5386, 0.7651, 0.8415], ["O", 0.1717, 0.5006, 0.7829], ["O", 0.3332, 0.1511, 0.9653], ["Al", 0.3215, 0.8213, 0.9498], ["Al", 0.9899, 0.0437, 0.6755], ["O", 0.5234, 0.1999, 0.7078], ["Zn", 0.1144, 0.4331, 0.7428], ["O", 0.3318, 0.7981, 0.9141], ["O", 0.4639, 0.7824, 0.7718], ["O", 0.1494, 0.6144, 0.7213], ["Zn", 0.9765, 0.4196, 0.7938], ["O", 0.3406, 0.2086, 0.6139], ["O", 0.8912, 0.3306, 0.8642], ["O", 0.0999, 0.5909, 0.8836], ["O", 0.1804, 0.329, 0.879], ["O", 0.634, 0.6826, 0.6689], ["Al", 0.1992, 0.0823, 0.641], ["Al", 0.8602, 0.3198, 0.938], ["Zn", 0.341, 0.5191, 0.6307], ["Zn", 0.5987, 0.5659, 0.7903], ["O", 0.2422, 0.8878, 0.8613], ["O", 0.0273, 0.0069, 0.9655], ["O", 0.3734, 0.1025, 0.6551], ["O", 0.7966, 0.4289, 0.7084], ["Al", 0.6647, 0.0146, 0.9439], ["Al", 0.4857, 0.579, 0.6919], ["O", 0.6165, 0.4148, 0.8074], ["Zn", 0.7563, 0.1539, 0.8398], ["O", 0.2735, 0.8208, 0.6804]]}, "structure_after_r2scan": {"lattice_angstrom": [[9.228, 5.328, 0.0], [-9.228, 5.328, 0.0], [0.0, 0.0, 47.224]], "sites_fractional": [["Si", 0.9995, 0.499, 0.5798], ["Si", 0.1695, 0.8343, 0.5815], ["Si", 0.0094, 0.0025, 0.5823], ["Si", 0.1671, 0.3355, 0.5795], ["Si", 0.3363, 0.6721, 0.5806], ["Si", 0.3355, 0.1736, 0.5793], ["Si", 0.5043, 0.5026, 0.58], ["Si", 0.669, 0.8364, 0.5807], ["Si", 0.5079, 0.0028, 0.58], ["Si", 0.6652, 0.3296, 0.5796], ["Si", 0.829, 0.6638, 0.5817], ["Si", 0.8346, 0.1667, 0.5796], ["C", 0.1671, 0.6672, 0.5675], ["C", 0.3364, 0.003, 0.5684], ["C", 0.1685, 0.1701, 0.5666], ["C", 0.336, 0.5027, 0.5678], ["C", 0.5019, 0.8346, 0.5664], ["C", 0.5024, 0.3366, 0.5662], ["C", 0.6685, 0.669, 0.5674], ["C", 0.8394, 0.0019, 0.568], ["C", 0.6706, 0.1676, 0.566], ["C", 0.8329, 0.4999, 0.5677], ["C", 0.9997, 0.8307, 0.5687], ["C", 0.0001, 0.3337, 0.5666], ["Si", 0.1666, 0.6669, 0.5273], ["Si", 0.3337, 0.0001, 0.5276], ["Si", 0.1665, 0.1671, 0.5269], ["Si", 0.3341, 0.5005, 0.5273], ["Si", 0.5002, 0.8334, 0.527], ["Si", 0.5003, 0.334, 0.5267], ["Si", 0.6672, 0.6672, 0.5272], ["Si", 0.8348, 0.0003, 0.5276], ["Si", 0.6674, 0.1665, 0.5266], ["Si", 0.8333, 0.5003, 0.5273], ["Si", 0.9994, 0.8323, 0.5279], ["Si", 0.9995, 0.333, 0.5267], ["C", 0.1667, 0.5, 0.5138], ["C", 0.3333, 0.8333, 0.5138], ["C", 0.1667, 1.0, 0.5138], ["C", 0.3333, 0.3333, 0.5138], ["C", 0.5, 0.6667, 0.5138], ["C", 0.5, 0.1667, 0.5138], ["C", 0.6667, 0.5, 0.5138], ["C", 0.8333, 0.8333, 0.5138], ["C", 0.6667, 1.0, 0.5138], ["C", 0.8333, 0.3333, 0.5138], ["C", 0.0, 0.6667, 0.5138], ["C", 0.0, 0.1667, 0.5138], ["Si", 0.1667, 0.5, 0.4737], ["Si", 0.3333, 0.8333, 0.4737], ["Si", 0.1667, 1.0, 0.4737], ["Si", 0.3333, 0.3333, 0.4737], ["Si", 0.5, 0.6667, 0.4737], ["Si", 0.5, 0.1667, 0.4737], ["Si", 0.6667, 0.5, 0.4737], ["Si", 0.8333, 0.8333, 0.4737], ["Si", 0.6667, 1.0, 0.4737], ["Si", 0.8333, 0.3333, 0.4737], ["Si", 0.0, 0.6667, 0.4737], ["Si", 0.0, 0.1667, 0.4737], ["C", 0.1667, 0.6667, 0.4603], ["C", 0.3333, 0.0, 0.4603], ["C", 0.1667, 0.1667, 0.4603], ["C", 0.3333, 0.5, 0.4603], ["C", 0.5, 0.8333, 0.4603], ["C", 0.5, 0.3333, 0.4603], ["C", 0.6667, 0.6667, 0.4603], ["C", 0.8333, 0.0, 0.4603], ["C", 0.6667, 0.1667, 0.4603], ["C", 0.8333, 0.5, 0.4603], ["C", 0.0, 0.8333, 0.4603], ["C", 0.0, 0.3333, 0.4603], ["Si", 0.1667, 0.6667, 0.4203], ["Si", 0.3333, 0.0, 0.4203], ["Si", 0.1667, 0.1667, 0.4203], ["Si", 0.3333, 0.5, 0.4203], ["Si", 0.5, 0.8333, 0.4203], ["Si", 0.5, 0.3333, 0.4203], ["Si", 0.6667, 0.6667, 0.4203], ["Si", 0.8333, 0.0, 0.4203], ["Si", 0.6667, 0.1667, 0.4203], ["Si", 0.8333, 0.5, 0.4203], ["Si", 0.0, 0.8333, 0.4203], ["Si", 0.0, 0.3333, 0.4203], ["C", 1.0, 0.5, 0.4071], ["C", 0.1667, 0.8333, 0.4071], ["C", 0.0, 0.0, 0.4071], ["C", 0.1667, 0.3333, 0.4071], ["C", 0.3333, 0.6667, 0.4071], ["C", 0.3333, 0.1667, 0.4071], ["C", 0.5, 0.5, 0.4071], ["C", 0.6667, 0.8333, 0.4071], ["C", 0.5, 1.0, 0.4071], ["C", 0.6667, 0.3333, 0.4071], ["C", 0.8333, 0.6667, 0.4071], ["C", 0.8333, 0.1667, 0.4071], ["Si", 1.0, 0.5, 0.367], ["Si", 0.1667, 0.8333, 0.367], ["Si", 0.0, 0.0, 0.367], ["Si", 0.1667, 0.3333, 0.367], ["Si", 0.3333, 0.6667, 0.367], ["Si", 0.3333, 0.1667, 0.367], ["Si", 0.5, 0.5, 0.367], ["Si", 0.6667, 0.8333, 0.367], ["Si", 0.5, 1.0, 0.367], ["Si", 0.6667, 0.3333, 0.367], ["Si", 0.8333, 0.6667, 0.367], ["Si", 0.8333, 0.1667, 0.367], ["C", 0.1667, 0.6667, 0.3537], ["C", 0.3333, 0.0, 0.3537], ["C", 0.1667, 0.1667, 0.3537], ["C", 0.3333, 0.5, 0.3537], ["C", 0.5, 0.8333, 0.3537], ["C", 0.5, 0.3333, 0.3537], ["C", 0.6667, 0.6667, 0.3537], ["C", 0.8333, 0.0, 0.3537], ["C", 0.6667, 0.1667, 0.3537], ["C", 0.8333, 0.5, 0.3537], ["C", 0.0, 0.8333, 0.3537], ["C", 0.0, 0.3333, 0.3537], ["H", 0.1667, 0.6667, 0.331], ["H", 0.3333, 0.0, 0.331], ["H", 0.1667, 0.1667, 0.331], ["H", 0.3333, 0.5, 0.331], ["H", 0.5, 0.8333, 0.331], ["H", 0.5, 0.3333, 0.331], ["H", 0.6667, 0.6667, 0.331], ["H", 0.8333, 0.0, 0.331], ["H", 0.6667, 0.1667, 0.331], ["H", 0.8333, 0.5, 0.331], ["H", 0.0, 0.8333, 0.331], ["H", 0.0, 0.3333, 0.331], ["Si", 0.9912, 0.4916, 0.9982], ["Si", 0.1631, 0.8304, 0.0012], ["Si", 0.9983, 0.9976, 0.9991], ["Si", 0.1651, 0.3315, 0.0072], ["Si", 0.3287, 0.6658, 0.0003], ["Si", 0.3354, 0.1642, 0.9997], ["Si", 0.4975, 0.4985, 0.9992], ["Si", 0.6642, 0.836, 0.9989], ["Si", 0.4948, 0.9933, 0.9999], ["Si", 0.6652, 0.3395, 0.9985], ["Si", 0.8335, 0.6663, 0.9989], ["Si", 0.8302, 0.1606, 0.9988], ["C", 0.1591, 0.6609, 0.0128], ["C", 0.3315, 0.9973, 0.0138], ["C", 0.1675, 0.1652, 0.013], ["C", 0.3317, 0.5, 0.0133], ["C", 0.4963, 0.8303, 0.0141], ["C", 0.4977, 0.3322, 0.0129], ["C", 0.665, 0.6667, 0.0118], ["C", 0.8341, 0.9993, 0.0131], ["C", 0.6636, 0.1666, 0.011], ["C", 0.8313, 0.499, 0.0132], ["C", 0.9983, 0.8324, 0.0133], ["C", 0.9963, 0.3287, 0.013], ["Si", 0.1645, 0.6657, 0.0529], ["Si", 0.3337, 0.9996, 0.0534], ["Si", 0.1668, 0.1659, 0.0538], ["Si", 0.3339, 0.5008, 0.0539], ["Si", 0.4993, 0.833, 0.0533], ["Si", 0.5002, 0.3331, 0.0529], ["Si", 0.6667, 0.6668, 0.0523], ["Si", 0.8333, 0.9994, 0.0529], ["Si", 0.6656, 0.1664, 0.0523], ["Si", 0.833, 0.5001, 0.0528], ["Si", 0.9989, 0.8325, 0.0531], ["Si", 0.9986, 0.3324, 0.0538], ["C", 0.1667, 0.5, 0.0665], ["C", 0.3333, 0.8333, 0.0665], ["C", 0.1667, 1.0, 0.0665], ["C", 0.3333, 0.3333, 0.0665], ["C", 0.5, 0.6667, 0.0665], ["C", 0.5, 0.1667, 0.0665], ["C", 0.6667, 0.5, 0.0665], ["C", 0.8333, 0.8333, 0.0665], ["C", 0.6667, 1.0, 0.0665], ["C", 0.8333, 0.3333, 0.0665], ["C", 0.0, 0.6667, 0.0665], ["C", 0.0, 0.1667, 0.0665], ["Si", 0.1667, 0.5, 0.1066], ["Si", 0.3333, 0.8333, 0.1066], ["Si", 0.1667, 1.0, 0.1066], ["Si", 0.3333, 0.3333, 0.1066], ["Si", 0.5, 0.6667, 0.1066], ["Si", 0.5, 0.1667, 0.1066], ["Si", 0.6667, 0.5, 0.1066], ["Si", 0.8333, 0.8333, 0.1066], ["Si", 0.6667, 1.0, 0.1066], ["Si", 0.8333, 0.3333, 0.1066], ["Si", 0.0, 0.6667, 0.1066], ["Si", 0.0, 0.1667, 0.1066], ["C", 0.1667, 0.6667, 0.12], ["C", 0.3333, 0.0, 0.12], ["C", 0.1667, 0.1667, 0.12], ["C", 0.3333, 0.5, 0.12], ["C", 0.5, 0.8333, 0.12], ["C", 0.5, 0.3333, 0.12], ["C", 0.6667, 0.6667, 0.12], ["C", 0.8333, 0.0, 0.12], ["C", 0.6667, 0.1667, 0.12], ["C", 0.8333, 0.5, 0.12], ["C", 0.0, 0.8333, 0.12], ["C", 0.0, 0.3333, 0.12], ["Si", 0.1667, 0.6667, 0.16], ["Si", 0.3333, 0.0, 0.16], ["Si", 0.1667, 0.1667, 0.16], ["Si", 0.3333, 0.5, 0.16], ["Si", 0.5, 0.8333, 0.16], ["Si", 0.5, 0.3333, 0.16], ["Si", 0.6667, 0.6667, 0.16], ["Si", 0.8333, 0.0, 0.16], ["Si", 0.6667, 0.1667, 0.16], ["Si", 0.8333, 0.5, 0.16], ["Si", 0.0, 0.8333, 0.16], ["Si", 0.0, 0.3333, 0.16], ["C", 1.0, 0.5, 0.1732], ["C", 0.1667, 0.8333, 0.1732], ["C", 0.0, 0.0, 0.1732], ["C", 0.1667, 0.3333, 0.1732], ["C", 0.3333, 0.6667, 0.1732], ["C", 0.3333, 0.1667, 0.1732], ["C", 0.5, 0.5, 0.1732], ["C", 0.6667, 0.8333, 0.1732], ["C", 0.5, 1.0, 0.1732], ["C", 0.6667, 0.3333, 0.1732], ["C", 0.8333, 0.6667, 0.1732], ["C", 0.8333, 0.1667, 0.1732], ["Si", 1.0, 0.5, 0.2133], ["Si", 0.1667, 0.8333, 0.2133], ["Si", 0.0, 0.0, 0.2133], ["Si", 0.1667, 0.3333, 0.2133], ["Si", 0.3333, 0.6667, 0.2133], ["Si", 0.3333, 0.1667, 0.2133], ["Si", 0.5, 0.5, 0.2133], ["Si", 0.6667, 0.8333, 0.2133], ["Si", 0.5, 1.0, 0.2133], ["Si", 0.6667, 0.3333, 0.2133], ["Si", 0.8333, 0.6667, 0.2133], ["Si", 0.8333, 0.1667, 0.2133], ["C", 0.1667, 0.6667, 0.2266], ["C", 0.3333, 0.0, 0.2266], ["C", 0.1667, 0.1667, 0.2266], ["C", 0.3333, 0.5, 0.2266], ["C", 0.5, 0.8333, 0.2266], ["C", 0.5, 0.3333, 0.2266], ["C", 0.6667, 0.6667, 0.2266], ["C", 0.8333, 0.0, 0.2266], ["C", 0.6667, 0.1667, 0.2266], ["C", 0.8333, 0.5, 0.2266], ["C", 0.0, 0.8333, 0.2266], ["C", 0.0, 0.3333, 0.2266], ["H", 0.1667, 0.6667, 0.2493], ["H", 0.3333, 0.0, 0.2493], ["H", 0.1667, 0.1667, 0.2493], ["H", 0.3333, 0.5, 0.2493], ["H", 0.5, 0.8333, 0.2493], ["H", 0.5, 0.3333, 0.2493], ["H", 0.6667, 0.6667, 0.2493], ["H", 0.8333, 0.0, 0.2493], ["H", 0.6667, 0.1667, 0.2493], ["H", 0.8333, 0.5, 0.2493], ["H", 0.0, 0.8333, 0.2493], ["H", 0.0, 0.3333, 0.2493], ["O", 0.557, 0.9321, 0.663], ["Al", 0.6637, 0.5752, 0.8786], ["Zn", 0.0108, 0.645, 0.7425], ["O", 0.6868, 0.707, 0.7652], ["O", 0.8382, 0.8593, 0.8183], ["Zn", 0.1781, 0.4586, 0.905], ["O", 0.3349, 0.4836, 0.6705], ["Al", 0.7699, 0.526, 0.9406], ["O", 0.503, 0.4159, 0.8637], ["O", 0.9636, 0.8574, 0.8738], ["O", 0.4717, 0.0356, 0.7857], ["O", 0.6659, 0.1703, 0.9289], ["O", 0.4014, 0.7251, 0.8689], ["O", 0.5111, 0.5083, 0.6155], ["O", 0.663, 0.7286, 0.864], ["O", 0.453, 0.6805, 0.7159], ["Zn", 0.4542, 0.0073, 0.6863], ["Al", 0.8458, 0.887, 0.8543], ["O", 0.8448, 0.454, 0.9171], ["Al", 0.6537, 0.5622, 0.6416], ["O", 0.8254, 0.1568, 0.9641], ["Al", 0.498, 0.2342, 0.6361], ["Al", 0.8079, 0.8714, 0.7839], ["O", 0.8393, 0.173, 0.6159], ["Zn", 0.5082, 0.2092, 0.9348], ["O", 0.6207, 0.9, 0.9136], ["O", 0.534, 0.0079, 0.6142], ["Al", 0.4439, 0.0842, 0.7441], ["O", 0.1748, 0.8301, 0.6167], ["Al", 0.0991, 0.7971, 0.6867], ["O", 0.1985, 0.3378, 0.7178], ["O", 0.2709, 0.1224, 0.8632], ["O", 0.337, 0.6783, 0.6154], ["O", 0.194, 0.9758, 0.9149], ["Al", 0.3278, 0.2876, 0.8798], ["Al", 0.8639, 0.0498, 0.737], ["O", 0.8911, 0.2298, 0.7392], ["O", 0.6169, 0.2447, 0.7569], ["Al", 0.6145, 0.3696, 0.8427], ["O", 0.9023, 0.4778, 0.7626], ["O", 0.154, 0.181, 0.6623], ["O", 0.9708, 0.6318, 0.672], ["Al", 0.5849, 0.7803, 0.7467], ["O", 0.278, 0.1026, 0.7448], ["O", 0.4027, 0.3009, 0.9152], ["O", 0.4788, 0.971, 0.9644], ["Al", 0.79, 0.3231, 0.7416], ["O", 0.9922, 0.4842, 0.6152], ["O", 0.5779, 0.909, 0.8267], ["Al", 0.1743, 0.3311, 0.6815], ["O", 0.4056, 0.912, 0.7298], ["O", 0.8454, 0.6654, 0.9648], ["O", 0.4793, 0.4888, 0.9656], ["O", 0.811, 0.6429, 0.6175], ["Al", 0.8998, 0.4614, 0.8811], ["O", 0.6724, 0.8473, 0.6147], ["Al", 0.4729, 0.4761, 0.9297], ["O", 0.3892, 0.562, 0.9135], ["O", 0.958, 0.9842, 0.7614], ["Al", 0.1455, 0.9533, 0.8795], ["O", 0.1791, 0.8444, 0.9656], ["Al", 0.6934, 0.9958, 0.635], ["Zn", 0.3862, 0.0409, 0.8469], ["Al", 0.167, 0.9984, 0.9489], ["O", 0.4451, 0.5972, 0.8184], ["O", 0.3176, 0.67, 0.9664], ["O", 0.6462, 0.3116, 0.6134], ["Al", 0.0903, 0.9926, 0.7367], ["Zn", 0.6695, 0.8542, 0.6826], ["O", 0.964, 0.4534, 0.9649], ["Al", 0.246, 0.7345, 0.8791], ["O", 0.0478, 0.0124, 0.6155], ["O", 0.7826, 0.2337, 0.8039], ["O", 0.7098, 0.9047, 0.721], ["O", 0.5714, 0.1865, 0.8383], ["Al", 0.3449, 0.5585, 0.7875], ["O", 0.0747, 0.9203, 0.6663], ["Al", 0.538, 0.9141, 0.7906], ["Zn", 0.3651, 0.8534, 0.6385], ["Zn", 0.9728, 0.4722, 0.6897], ["O", 0.6636, 0.8668, 0.9661], ["O", 0.831, 0.0059, 0.6602], ["O", 0.5908, 0.3867, 0.6602], ["Zn", 0.9985, 0.6638, 0.6328], ["O", 0.701, 0.9523, 0.7717], ["Zn", 0.3455, 0.3136, 0.7389], ["Al", 0.9967, 0.3318, 0.6307], ["O", 0.6632, 0.3672, 0.9637], ["Al", 0.4684, 0.7492, 0.9045], ["O", 0.0658, 0.8218, 0.7234], ["O", 0.1566, 0.3496, 0.6144], ["Al", 0.9747, 0.2247, 0.8799], ["O", 0.6568, 0.5594, 0.9164], ["O", 0.5174, 0.4399, 0.7131], ["O", 0.9827, 0.293, 0.9154], ["Al", 0.6038, 0.3527, 0.6979], ["O", 0.8662, 0.0588, 0.8623], ["O", 0.9977, 0.0457, 0.7112], ["Al", 0.3184, 0.7393, 0.714], ["O", 0.3954, 0.4485, 0.7689], ["O", 0.029, 0.3548, 0.6672], ["O", 0.7697, 0.5005, 0.8634], ["Al", 0.6133, 0.2222, 0.7955], ["Al", 0.5238, 0.7368, 0.8423], ["O", 0.1544, 0.472, 0.7828], ["O", 0.3296, 0.1446, 0.965], ["Al", 0.3162, 0.8143, 0.9498], ["Al", 0.9899, 0.0255, 0.6741], ["O", 0.5025, 0.1722, 0.7083], ["Zn", 0.1106, 0.4082, 0.7432], ["O", 0.32, 0.7824, 0.9143], ["O", 0.4371, 0.7416, 0.7721], ["O", 0.1396, 0.588, 0.7211], ["Zn", 0.961, 0.385, 0.7937], ["O", 0.3402, 0.1948, 0.6141], ["O", 0.8817, 0.308, 0.8638], ["O", 0.0918, 0.5689, 0.8831], ["O", 0.1711, 0.3064, 0.8788], ["O", 0.6295, 0.6578, 0.6699], ["Al", 0.1976, 0.0603, 0.6402], ["Al", 0.8573, 0.3094, 0.9382], ["Zn", 0.3429, 0.5177, 0.6317], ["Zn", 0.586, 0.5252, 0.7851], ["O", 0.2329, 0.8667, 0.8611], ["O", 0.025, 0.0043, 0.9654], ["O", 0.371, 0.074, 0.6537], ["O", 0.7823, 0.3935, 0.708], ["Al", 0.6595, 0.0049, 0.9438], ["Al", 0.4818, 0.559, 0.6941], ["O", 0.6173, 0.3912, 0.8059], ["Zn", 0.746, 0.125, 0.8402], ["O", 0.2681, 0.7997, 0.6814]]}, "definitions": "The barrier for holes is the channel's valence edge less the insulator's, and that for electrons is the insulator's conduction edge less the channel's. By our own rule, the glass's valence edge passes over one filled level for every 20 anions, which in oxides usually puts it 0.2 to 0.7 eV under the highest, and with nitrogen can put it further. Its conduction edge passes over up to as many empty levels that are spread over fewer than ten atoms.", "run_times": ["r²SCAN and HSE06 on the channel's crystal (8 atoms): 8 s on 16 vCPUs (Intel Xeon).", "melt, quench and vibrations of the glass with PET-MAD, 6 runs (127 atoms): 2,725 to 2,866 s each on 4 vCPUs (AMD EPYC).", "r²SCAN relaxation of the glass in the DFT code, 6 runs (127 atoms): 168 to 658 s each on 16 vCPUs (AMD EPYC, Intel Xeon).", "levels of the glass in the DFT code, once with HSE06 and twice with dielectric-dependent PBE0, 6 runs (127 atoms): 252 to 1,050 s each on 16 vCPUs (AMD EPYC, Intel Xeon).", "melt and quench of the insulator on the channel with PET-MAD, 10 runs (300 atoms): 1,037 to 1,788 s each on 16 vCPUs (AMD EPYC, Intel Xeon).", "r²SCAN relaxation of the stack in the DFT code, 10 runs (396 atoms): 313 to 825 s each on 16 vCPUs (Intel Xeon)."]}